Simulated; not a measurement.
{"formula": "C12H12N2O2S2", "space_group": "P-1", "property": "electric field gradients and quadrupole couplings", "method": {"name": "r²SCAN+rVV10", "program": "dft", "known_error": "In our tests on 74 crystals, 83 quadrupole couplings of various elements lay typically 10% from the measured ones, and within 25% four times in five, though small ones can be far off."}, "notes": ["The gradients are for atoms at rest. Vzz is the tensor's principal value of largest size. A coupling is the size of eQVzz/h, for the isotope's tabulated quadrupole moment Q (Stone, IAEA, INDC(NDS)-0833, 2021). A site's number counts its element's sites in the structure's order.", "Our tests had no ²H, and no ¹⁴N in a molecule. Where water or a CH₃, NH₃ or NH₄ group turns, a measured coupling is an average, and can be far smaller.", "The remaining notes are on the crystal's structure and ground state.", "In a crystal of molecules, the gap in r²SCAN+rVV10 was typically 35 to 45% narrower than by G₀W₀ in our tests."], "caution": "Some of these results are doubtful; see the notes after them.", "structure": {"cell": {"a": 6.495, "b": 7.557, "c": 12.258, "alpha": 98.07, "beta": 97.32, "gamma": 97.29}, "sites": [["C", "2i", 0.0289, 0.0123, 0.1814], ["C", "2i", 0.0838, 0.2063, 0.466], ["C", "2i", 0.0989, 0.0843, 0.2933], ["C", "2i", 0.1719, 0.948, 0.1167], ["C", "2i", 0.1737, 0.3398, 0.6916], ["C", "2i", 0.2017, 0.4507, 0.1002], ["C", "2i", 0.3124, 0.0923, 0.337], ["C", "2i", 0.3152, 0.5192, 0.6965], ["C", "2i", 0.3094, 0.5037, 0.2214], ["C", "2i", 0.3833, 0.957, 0.161], ["C", "2i", 0.4741, 0.6399, 0.8888], ["C", "2i", 0.4567, 0.0307, 0.2716], ["H", "2i", 0.0499, 0.3666, 0.0924], ["H", "2i", 0.1342, 0.9912, 0.853], ["H", "2i", 0.0961, 0.3425, 0.7657], ["H", "2i", 0.1218, 0.8909, 0.03], ["H", "2i", 0.1881, 0.5686, 0.0593], ["H", "2i", 0.2246, 0.6309, 0.7076], ["H", "2i", 0.2331, 0.4272, 0.2787], ["H", "2i", 0.2616, 0.2255, 0.6893], ["H", "2i", 0.3173, 0.6483, 0.2509], ["H", "2i", 0.3819, 0.5242, 0.6193], ["H", "2i", 0.3785, 0.9556, 0.6943], ["H", "2i", 0.4897, 0.9067, 0.1069], ["O", "2i", 0.3251, 0.7067, 0.9177], ["O", "2i", 0.3409, 0.3466, 0.0436], ["N", "2i", 0.0249, 0.8503, 0.6319], ["N", "2i", 0.4845, 0.5446, 0.788], ["S", "2i", 0.0377, 0.7076, 0.4245], ["S", "2i", 0.3525, 0.1858, 0.4771]], "relaxed_in": "r²SCAN+rVV10", "starting_structure": "a measured one from the Crystallography Open Database"}, "values": {"sites": {"C1": {"Vzz_1e21_V_per_m2": 2.55, "asymmetry": 0.29}, "C2": {"Vzz_1e21_V_per_m2": -1.78, "asymmetry": 0.07}, "C3": {"Vzz_1e21_V_per_m2": -2.25, "asymmetry": 0.42}, "C4": {"Vzz_1e21_V_per_m2": 3.07, "asymmetry": 0.04}, "C5": {"Vzz_1e21_V_per_m2": 2.75, "asymmetry": 0.19}, "C6": {"Vzz_1e21_V_per_m2": 4.78, "asymmetry": 0.35}, "C7": {"Vzz_1e21_V_per_m2": -2.54, "asymmetry": 0.34}, "C8": {"Vzz_1e21_V_per_m2": 2.97, "asymmetry": 0.63}, "C9": {"Vzz_1e21_V_per_m2": 2.82, "asymmetry": 0.3}, "C10": {"Vzz_1e21_V_per_m2": 2.88, "asymmetry": 0.06}, "C11": {"Vzz_1e21_V_per_m2": -2.46, "asymmetry": 0.71}, "C12": {"Vzz_1e21_V_per_m2": 2.63, "asymmetry": 0.4}, "H1": {"Vzz_1e21_V_per_m2": 2.64, "asymmetry": 0.07, "isotope": "2H", "quadrupole_coupling_size_MHz": 0.183, "highest_NQR_line_MHz": 0.14}, "H2": {"Vzz_1e21_V_per_m2": 2.86, "asymmetry": 0.07, "isotope": "2H", "quadrupole_coupling_size_MHz": 0.198, "highest_NQR_line_MHz": 0.152}, "H3": {"Vzz_1e21_V_per_m2": 2.72, "asymmetry": 0.04, "isotope": "2H", "quadrupole_coupling_size_MHz": 0.188, "highest_NQR_line_MHz": 0.143}, "H4": {"Vzz_1e21_V_per_m2": 2.9, "asymmetry": 0.04, "isotope": "2H", "quadrupole_coupling_size_MHz": 0.2, "highest_NQR_line_MHz": 0.152}, "H5": {"Vzz_1e21_V_per_m2": 2.63, "asymmetry": 0.06, "isotope": "2H", "quadrupole_coupling_size_MHz": 0.182, "highest_NQR_line_MHz": 0.139}, "H6": {"Vzz_1e21_V_per_m2": 2.61, "asymmetry": 0.07, "isotope": "2H", "quadrupole_coupling_size_MHz": 0.18, "highest_NQR_line_MHz": 0.138}, "H7": {"Vzz_1e21_V_per_m2": 2.63, "asymmetry": 0.06, "isotope": "2H", "quadrupole_coupling_size_MHz": 0.182, "highest_NQR_line_MHz": 0.139}, "H8": {"Vzz_1e21_V_per_m2": 2.7, "asymmetry": 0.02, "isotope": "2H", "quadrupole_coupling_size_MHz": 0.187, "highest_NQR_line_MHz": 0.141}, "H9": {"Vzz_1e21_V_per_m2": 2.63, "asymmetry": 0.05, "isotope": "2H", "quadrupole_coupling_size_MHz": 0.182, "highest_NQR_line_MHz": 0.139}, "H10": {"Vzz_1e21_V_per_m2": 2.67, "asymmetry": 0.07, "isotope": "2H", "quadrupole_coupling_size_MHz": 0.184, "highest_NQR_line_MHz": 0.141}, "H11": {"Vzz_1e21_V_per_m2": 2.71, "asymmetry": 0.07, "isotope": "2H", "quadrupole_coupling_size_MHz": 0.187, "highest_NQR_line_MHz": 0.144}, "H12": {"Vzz_1e21_V_per_m2": 2.85, "asymmetry": 0.06, "isotope": "2H", "quadrupole_coupling_size_MHz": 0.197, "highest_NQR_line_MHz": 0.151}, "O1": {"Vzz_1e21_V_per_m2": -12.3, "asymmetry": 0.61, "isotope": "17O", "quadrupole_coupling_size_MHz": 7.59, "highest_NQR_line_MHz": 2.14}, "O2": {"Vzz_1e21_V_per_m2": 16.0, "asymmetry": 0.78, "isotope": "17O", "quadrupole_coupling_size_MHz": 9.9, "highest_NQR_line_MHz": 2.72}, "N1": {"Vzz_1e21_V_per_m2": -7.18, "asymmetry": 0.26, "Vzz_axis": "at 55° to its shortest bond (to C)", "isotope": "14N", "quadrupole_coupling_size_MHz": 3.55, "highest_NQR_line_MHz": 2.89}, "N2": {"Vzz_1e21_V_per_m2": -10.3, "asymmetry": 0.05, "Vzz_axis": "at 87° to its shortest bond (to C)", "isotope": "14N", "quadrupole_coupling_size_MHz": 5.1, "highest_NQR_line_MHz": 3.89}, "S1": {"Vzz_1e21_V_per_m2": -23.0, "asymmetry": 0.78, "isotope": "33S", "quadrupole_coupling_size_MHz": 38.6, "highest_NQR_line_MHz": 21.2}, "S2": {"Vzz_1e21_V_per_m2": 17.4, "asymmetry": 0.83, "isotope": "33S", "quadrupole_coupling_size_MHz": 29.1, "highest_NQR_line_MHz": 16.1}}}, "ground_state": {"method": "r²SCAN+rVV10", "program": "dft", "energy_above_hull_meV_per_atom": 200, "magnetic_order": "none"}, "notes_on_the_results": {"notes": ["By Löwdin's projections, N1's p orbital along the axis of Vzz holds 1.56 electrons, and the two across it 1.18 each on average; N2's p orbital along the axis of Vzz holds 1.63 electrons, and the two across it 1.17 each on average. These counts move charge from anions to cations, so they compare only between sites with like neighbours, and to about 0.03 electron. In our tests such counts followed large changes of a gradient, but not always those of about 10%.", "Where the asymmetry is near 1, Vzz's sign and axis say little.", "The remaining notes are on the crystal's structure and ground state.", "Its volume ends 7% smaller than in the measured structure from which it began. The calculation leaves out thermal and zero-point expansion."]}, "run_times": {"this_property": ["r²SCAN+rVV10 single point with electric field gradients (60 atoms, 80 k-points): 14 s on 16 vCPUs (AMD EPYC).", "r²SCAN+rVV10 single point (60 atoms, 80 k-points): 46 s on 16 vCPUs (Intel Xeon).", "Together these used 16 vCPU-minutes."]}}